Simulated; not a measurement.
{"formula": "CsSmGeSe4", "space_group": "P2_12_12_1", "property": "the gap and the moments in a hybrid functional", "method": {"name": "a hybrid functional, starting from the crystal as relaxed in r²SCAN+rVV10", "program": "dft", "settings": {"hybrid": "r2SCANh"}, "run_in": "r²SCANh", "as_run": ["The DFT code calculated the crystal as relaxed in r²SCAN+rVV10, with no atom moved, in r²SCANh, which has 10% exact exchange at every range, with the rest of exchange and correlation from r²SCAN."], "in_general": "Bands and any moments are made self-consistent in the hybrid from the ground state's magnetic order, with atoms held and without spin–orbit coupling. The less a crystal screens, the more exact exchange it needs. In our tests against 125 nonmagnetic solids' measured gaps, HSE06 was mostly nearer where PBE0 gave under 5 eV, which averaged 0.5 too wide. PBE0 was nearer above. Beyond 6.5 eV both fell short. The DFT code gives the levels and the moments, and our own scripts find the band edges among them.", "caveats": ["The 4f electrons of Sm are held in the core, so these bands lack their levels, some of which may really lie inside a gap.", "Our PAW files hold the 4f electrons of Sm in the core, as those of a trivalent ion, so its 4f moments and levels are left out unless a method treats that shell by name."]}, "notes": ["The DFT code calculated the crystal as relaxed in r²SCAN+rVV10, with no atom moved, in r²SCANh, which has 10% exact exchange at every range, with the rest of exchange and correlation from r²SCAN.", "The 4f electrons of Sm are held in the core, so these bands lack their levels, some of which may really lie inside a gap."], "structure": {"cell": {"a": 6.713, "b": 7.075, "c": 18.255}, "sites": [["Cs", "4a", -0.0012, 0.0085, 0.0304], ["Sm", "4a", 0.2066, 0.5165, 0.7265], ["Ge", "4a", 0.2113, 0.0186, 0.336], ["Se", "4a", 0.0541, 0.7385, 0.8568], ["Se", "4a", 0.0636, 0.5154, 0.0867], ["Se", "4a", 0.0953, 0.2574, 0.8498], ["Se", "4a", 0.1037, 0.0812, 0.2161]], "relaxed_in": "r²SCAN+rVV10", "starting_structure": "a measured one from the Crystallography Open Database"}, "values": {"band_gap_by_r²SCANh_in_eV": 2.62}, "notes_on_the_results": {"notes": ["Band gap (r²SCANh): 2.62 eV, indirect, from Γ to the zone-boundary point k = (0.5, 0, 0). The least direct gap is 2.68 eV, at Γ. r²SCAN+rVV10's own gap is 2.05 eV, and its least direct gap is 2.10 eV. Here k is in the reciprocal axes of the conventional cell."]}, "run_times": {"this_calculation": ["r²SCANh single point with band energies (28 atoms, 12 k-points, bands at 7 k-points): 6.6 min on 32 vCPUs (AMD EPYC)."]}}